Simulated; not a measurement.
{"formula": "Bi2WO6", "space_group": "Pca2_1", "property": "point defect", "of": {"defect": "Nb on W's site"}, "method": {"name": "DD-RSH-CAM supercell at one k-point, with the atoms held where r²SCAN left them after a search in PBEsol, and corrected for its size", "program": "VASP 6.6.1, with our DFT code for the band gap and the permittivities, and pydefect 0.10.1 for the correction", "known_error": "Four deep acceptors' levels were 0.4 to 1.2 eV deeper than measured."}, "notes": ["Charges from +3 to −1 were calculated, in a supercell of 144 atoms whose images lie 11.0 Å apart. There, at one mean-value k-point, away from Γ, VASP relaxed 14 defect structures with PBEsol, and then, with r²SCAN, the best at each charge that the defect held. A relaxation stops, often at its first step in the second functional, once it is predicted to gain under 4 meV more in the first or 8 meV in the second, and that gain is counted. One that runs out of steps may have up to 50 meV left. The size correction (after Kumagai and Oba) uses a static permittivity of 34 to 49 by axis.", "Where Nb has a partly filled d or f shell, its levels are less sure, since its structures and spins come from semilocal functionals, and a hybrid too can misplace such a shell.", "This Nb has no valence electron left to give once the defect's charge is −1, so at +1 the further holes are on the host's atoms. Only the nearest neighbours are listed, so longer bonds may be left out."], "caution": "Some of these results are doubtful; see the notes after them.", "structure": {"cell": {"a": 5.48, "b": 16.569, "c": 5.5}, "sites": [["Bi", "4a", 0.0228, 0.0768, 0], ["Bi", "4a", 0.0242, 0.5768, 0.4917], ["W", "4a", -0.0042, 0.7503, 0.0297], ["O", "4a", 0.0701, 0.1422, 0.6092], ["O", "4a", 0.0755, 0.643, 0.0977], ["O", "4a", 0.2149, 0.7694, 0.7952], ["O", "4a", 0.2283, 0.2688, 0.8498], ["O", "4a", 0.2356, 1.0003, 0.2863], ["O", "4a", 0.2352, 0.5005, 0.7766]], "relaxed_in": "r²SCAN", "starting_structure": "a measured one from the Crystallography Open Database"}, "values": {"host_band_gap_eV": 3.95, "stable_charges": null, "transition_levels": [{"charges": "+1/-1", "above_valence_band_eV": null, "below_conduction_band_eV": null}]}, "ground_state": {"method": "r²SCAN", "program": "our DFT code", "energy_above_hull_meV_per_atom": 0, "magnetic_order": "none"}, "notes_on_the_results": {"notes": ["VASP then ran DD-RSH-CAM on two of the defect's structures and on the perfect cell, with the atoms held. Those are the states that were stable in r²SCAN or might become so, with any other spin that lay lowest in PBEsol but that neither of the two could hold, and the hybrid hasn't tested any other charge. The valence-band top is the perfect cell's highest level, moved by r²SCAN's step from its k-point to the true top, and the gap of 4.0 eV is DD-RSH-CAM's by our DFT code. These values leave out spin–orbit coupling, which narrows the ground state's gap by 0.03 eV. DD-RSH-CAM's share of exact exchange falls from 100% at short range to 18% at long range, which is the inverse of the crystal's electronic permittivity, and is half way between at 0.4 Å. Where a band edge is made of d levels whose shell isn't full, DD-RSH-CAM's gap can be far too wide: by 1 to 3 eV in the monoxides from MnO to NiO (Liu et al., 2020, J. Phys.: Condens. Matter 32, 015502). In our tests it is 0.7 eV too wide in TiO₂, whose shell is empty, and in LiCoO₂, whose cobalt has no moment, it is 6.5 eV where HSE06 gives 4.2.", "As the Fermi level rises through the gap, the defect's charge seems to go from +1 to −1. (+1/−1) isn't settled: at a charge of 0, the search for a trapped hole found only one that has at most a quarter of its orbital on any one atom, and whose depth this method can't give. Such a carrier can still be a small polaron that one atom shares with its neighbours. By r²SCAN or r²SCAN+rVV10, with the self-interaction taken out, most that we examined had over two thirds of their orbital on seven atoms. Whatever that state's energy, the charges +1 and −1 cross 0.85 eV above the valence-band top and 3.10 eV below the conduction-band bottom, so the acceptor level is at least that deep. The charge of +1 may not be stable at all, since the state at a charge of 0 may lie lower.", "Counting from the valence-band top, the study from r²SCAN's energies, in HSE06's gap of 3.4 eV, has (+1/−1) unsettled at 0.21 eV.", "At a charge of −1, it has 6 O at 1.87 to 2.25 Å, where W had 6 O at 1.79 to 2.18 Å. At a charge of +1, it has 6 O at 1.92 to 2.05 Å, where W had 6 O at 1.79 to 2.18 Å, and lies 0.3 Å off the site, and 2 O atoms have moved 0.8 to 0.9 Å off their sites, and two O have formed a bond of 1.50 Å.", "At a charge of +1, DD-RSH-CAM leaves a force of 0.9 eV/Å, net of any in the perfect cell, on an atom, so that state might gain up to some tenths of an eV by relaxing.", "The remaining notes are on the crystal's structure and ground state.", "Without spin–orbit coupling, a wide gap in r²SCAN of an oxide of Bi is typically within about 10% of the measured edge of absorption."]}, "run_times": {"this_property": ["Our DFT code, r²SCAN DFPT permittivity and Born charges with their ground state (36 atoms, 32 k-points, further k-points of its own for the field's response): 5 s on one H100 GPU.", "Our DFT code, RPA@r²SCAN dielectric matrix at one q-point with its ground state (36 atoms, 2 k-points, 2,083 empty bands, 150 eV screening cutoff): 2.1 min on 16 vCPUs (AMD EPYC).", "Our DFT code, DD-RSH-CAM single point (36 atoms, 18 k-points): 3.0 min on 16 vCPUs (AMD EPYC).", "Our DFT code, DD-RSH-CAM's screened stand-in single point with band energies (36 atoms, 18 k-points, bands at 1 k-point): 4.3 min on 16 vCPUs (AMD EPYC).", "Our DFT code, r²SCAN single point (36 atoms, 18 k-points): 54 s on 4 vCPUs (Intel Xeon Platinum 8488C).", "Our DFT code, HSE06 single point with band energies (36 atoms, 18 k-points, bands at 1 k-point): 3.6 min on 16 vCPUs (AMD EPYC).", "Our DFT code, r²SCAN single point with band energies (36 atoms, 36 k-points, bands at 4 k-points): 41 s on 4 vCPUs (AMD EPYC).", "Our DFT code, r²SCAN DFPT Γ-point phonons, permittivity and Born charges with their ground state (36 atoms, 32 k-points, further k-points of its own for the field's response): 10 s on one H100 GPU.", "pydefect, finite-size charge corrections, 24 runs: 2 to 6 s each on 4 vCPUs, summing to 66 s.", "Its runs, timed or not, include those on the perfect crystal, and the semilocal search for the defect's structures."]}}